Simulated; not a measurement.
{"conductor": "CoSi (B20)", "space_group": "P2_13 (198)", "shape": "a free-standing (100) film with both faces ending in Co and Si that, as cut, lies 0.87 Å above the next layer, of Co and Si", "atoms_in_the_bare_cut's_repeat": "Co16Si16", "cover_on_the_upper_face": "N", "nominal_thickness_nm_at_r²SCAN's_lattice": 1.75, "series": ["The (100) films of CoSi (B20) with both faces ending in Co and Si that, as cut, lies 0.87 Å above the next layer, of Co and Si, with N on the upper face", "Covers on the 1.75 nm (100) film of CoSi (B20) with both faces ending in Co and Si that, as cut, lies 0.87 Å above the next layer, of Co and Si"], "about": "The ballistic conductance counts the channels that are open along the current, with the atoms at rest. It's the most that this perfect periodic structure could pass, with ideal contacts, and isn't a resistivity: a real line conducts far less once it's longer than a mean free path, and roughness can scatter its surface's states most.", "method": "Plane-wave PAW DFT in VASP, in r²SCAN, PBEsol and RPBE, at 450 eV, with the datasets N, Si and Co, about 13 Å of vacuum and no dipole correction. The structure is r²SCAN's, and in PBEsol and RPBE it's scaled evenly to that method's own bulk volume, without being relaxed again. The self-consistent run, which gives the work function, has a Gaussian smearing of 0.06 eV, and k-points that span 60 Å or more. In its fixed potential we took the bands and their slopes at 392 k-points in r²SCAN. Our own script then continued each level linearly across its cell of that mesh, found the chemical potential at 300 K, and averaged the number of open channels over the electrons' energies. The bulk's values are calculated likewise, along the same direction. The nominal thickness is that of a layer that holds the conductor's atoms at the bulk's mean volume for an atom. The adsorption energy is over the bare film and half of a molecule of N2, at 0 K and with no zero-point energy, so a negative one binds. 1 fΩ m² is 10⁻¹⁵ Ω m², and one quantum is 77.5 µS.", "structure_found_by": "It's a flat cut through the crystal. It keeps r²SCAN's bulk lattice along its plane, in the shortest repeat. PBEsol relaxed all its atoms, both as cut and from a shaken start with no symmetry. The shaken one ended no lower, to within 9 meV, so r²SCAN then relaxed the other. Longer repeats and other packings weren't searched, so it needn't be the lowest form, and a real film might reconstruct or break up. One N atom in each repeat was then set on the upper face at 6 places in turn, and the whole film was shaken and relaxed in PBEsol. Those ended up to 0.20 eV apart, and r²SCAN relaxed the lowest, in any symmetry that it nearly had and that cost it no energy. It did the same for the next that was over 0.02 eV higher, and this is the lower of the two. Other coverages, other orders and starts beneath the face weren't tried. The cover has one atom in each repeat of the bare film, or 5.2 per nm². It's perfectly ordered, so it changes the bands but scatters nothing. Its atoms lie 4.4 Å apart, in rows that are 4.4 Å apart and run at 0° to [010] and 90° to [001]. r²SCAN's relaxation has 0.1 eV of smearing, and k-points that span 40 Å or more. With those it also tried a start with parallel moments and one with mixed signs. The cell is 0.176 eV lower with moments, so it was relaxed again with them, and the other methods start from those. Each method's final run also started from larger moments, whose state is taken, with no further relaxation, if it's over 3 meV lower. Another magnetic order may be lower still. The bare film, with which it's compared, is magnetic.", "tests": "Our sums gave free electrons' exact conductance within 1% in one, two and three dimensions, but they can miscount at a node or a small gap, usually upwards, unless the mesh there is very fine. Several metals' bulk conductances are within about 1% of those that a second code, our DFT code, gave by another method, and CoSi's and CuAl2's within 3%. A finer mesh moved most tested bulks' by at most about 1%. In seven films, of Cu, Ru, Mo, NiAl, MoP, CoSi and NbAs, a cutoff of 600 eV, 5 Å more vacuum, denser k-points or a finer mesh for the bands moved r²SCAN's conductance by at most 1.1%, its excess energy by 0.4% and its work function by 0.03 eV (0.7%). ", "lab_check": "The conductance hasn't been checked against measurements. The work functions missed our check, on 24 clean faces of ten elements, in films of 1.5 nm or more, against Derry, Kern and Worth's recommended values (as arXiv:1902.07811 quotes them). On average r²SCAN's were 0.28 eV (5.9%) off, PBEsol's 0.20 eV (4.2%) and RPBE's 0.41 eV (8.7%), mostly too low, where our mark was 5%. Their changes between faces were 38 to 43% off, against a mark of 35%, though about 89% had the right sign.", "doubts": ["Some of these results are doubtful; see the notes after them."], "results": {"r²SCAN": {"ballistic_conductance_along": {"[010]": {"in_quanta_of_2e2_over_h_per_nm_of_width": 3.14, "per_area_of_the_cross_section_per_fOhm_m2": 0.139, "the_bulk's_per_fOhm_m2": 0.0657, "over_the_bulk's": 2.11, "over_the_bare_film's": 0.712, "quanta_with_the_chemical_potential_shifted_by_eV": {"-0.2": 4.2, "-0.1": 2.66, "+0.1": 3.87, "+0.2": 4.1}, "percent_in_the_up_spin": 58, "conductivity_over_the_bulk's_if_all_states_had_one_lifetime": 2.21}, "[001]": {"in_quanta_of_2e2_over_h_per_nm_of_width": 2.98, "per_area_of_the_cross_section_per_fOhm_m2": 0.132, "the_bulk's_per_fOhm_m2": 0.0657, "over_the_bulk's": 2.0, "over_the_bare_film's": 0.915, "quanta_with_the_chemical_potential_shifted_by_eV": {"-0.2": 3.75, "-0.1": 2.95, "+0.1": 3.17, "+0.2": 3.46}, "percent_in_the_up_spin": 44, "conductivity_over_the_bulk's_if_all_states_had_one_lifetime": 1.74}}, "density_of_states_at_the_chemical_potential_per_eV_and_atom_of_the_conductor": 0.25, "the_bulk's_density_of_states": 0.141, "mean_of_the_two_faces'_work_functions_eV": 4.81, "adsorption_energy_eV_per_atom": -0.02, "moments_in_the_atoms'_spheres_muB": {"least": -0.63, "most": 0.86, "sum": 1.71}}, "PBEsol": {"lengths_scaled_by": 1.0007, "ballistic_conductance_along": {"[010]": {"in_quanta_of_2e2_over_h_per_nm_of_width": 4.26, "per_area_of_the_cross_section_per_fOhm_m2": 0.188, "the_bulk's_per_fOhm_m2": 0.0757, "over_the_bulk's": 2.49, "over_the_bare_film's": 0.749, "quanta_with_the_chemical_potential_shifted_by_eV": {"-0.2": 4.93, "-0.1": 4.11, "+0.1": 3.95, "+0.2": 3.98}, "percent_in_the_up_spin": 49, "conductivity_over_the_bulk's_if_all_states_had_one_lifetime": 1.97}, "[001]": {"in_quanta_of_2e2_over_h_per_nm_of_width": 3.66, "per_area_of_the_cross_section_per_fOhm_m2": 0.162, "the_bulk's_per_fOhm_m2": 0.0757, "over_the_bulk's": 2.14, "over_the_bare_film's": 0.819, "quanta_with_the_chemical_potential_shifted_by_eV": {"-0.2": 5.06, "-0.1": 4.13, "+0.1": 3.78, "+0.2": 3.31}, "percent_in_the_up_spin": 48, "conductivity_over_the_bulk's_if_all_states_had_one_lifetime": 1.56}}, "density_of_states_at_the_chemical_potential_per_eV_and_atom_of_the_conductor": 0.396, "the_bulk's_density_of_states": 0.159, "mean_of_the_two_faces'_work_functions_eV": 4.86, "adsorption_energy_eV_per_atom": -0.01, "moments_in_the_atoms'_spheres_muB": {"least": -0.04, "most": 0.26, "sum": 0.26}}, "RPBE": {"lengths_scaled_by": 1.0161, "ballistic_conductance_along": {"[010]": {"in_quanta_of_2e2_over_h_per_nm_of_width": 3.67, "per_area_of_the_cross_section_per_fOhm_m2": 0.16, "the_bulk's_per_fOhm_m2": 0.0754, "over_the_bulk's": 2.12, "over_the_bare_film's": 0.724, "quanta_with_the_chemical_potential_shifted_by_eV": {"-0.2": 5.11, "-0.1": 4.24, "+0.1": 3.82, "+0.2": 4.21}, "percent_in_the_up_spin": 55, "conductivity_over_the_bulk's_if_all_states_had_one_lifetime": 1.77}, "[001]": {"in_quanta_of_2e2_over_h_per_nm_of_width": 3.32, "per_area_of_the_cross_section_per_fOhm_m2": 0.145, "the_bulk's_per_fOhm_m2": 0.0754, "over_the_bulk's": 1.92, "over_the_bare_film's": 0.802, "quanta_with_the_chemical_potential_shifted_by_eV": {"-0.2": 4.82, "-0.1": 3.99, "+0.1": 3.51, "+0.2": 3.78}, "percent_in_the_up_spin": 53, "conductivity_over_the_bulk's_if_all_states_had_one_lifetime": 1.48}}, "density_of_states_at_the_chemical_potential_per_eV_and_atom_of_the_conductor": 0.375, "the_bulk's_density_of_states": 0.172, "mean_of_the_two_faces'_work_functions_eV": 4.68, "adsorption_energy_eV_per_atom": 0.39, "moments_in_the_atoms'_spheres_muB": {"least": -0.14, "most": 0.48, "sum": 0.87}}, "PBEsol+SOC": {"no_result": "It's magnetic in PBEsol, and we added spin–orbit coupling only where there are no moments."}}, "agreement_on_the_conductance_per_area": {"[010]": {"range_across_methods_as_percent_of_their_mean": 31, "it_is": "above the bulk's in every method"}, "[001]": {"range_across_methods_as_percent_of_their_mean": 21, "it_is": "above the bulk's in every method"}}, "inside_the_film": {"about": "In r²SCAN. The shares of the conductance along [010] weigh each state by its projections on the atoms' spheres, which favour d orbitals.", "layers": 32, "spacings_of_the_top_layers_in_the_bulk_and_here_A": [[0.047, -0.096], [0.821, 0.76], [0.047, 0.168]], "the_cover": {"atoms_per_nm2": 5.2, "height_over_the_conductor's_highest_atom_A": 0.52, "bonds_within_1.25_times_its_shortest_A": {"Si": [1.71, 1.78], "Co": [2.07]}, "percent_of_the_conductance": 1.0}, "percent_of_the_conductance_by_layer_from_the_top": [["Co", 4.2], ["Si", 0.3], ["Si", 0.4], ["Co", 6.6], ["Co", 6.6], ["Si", 0.3], ["Si", 0.4], ["Co", 7.0], ["Co", 6.1], ["Si", 0.2], ["Si", 0.2], ["Co", 2.8], ["Co", 2.6], ["Si", 0.2], ["Si", 0.1], ["Co", 3.4], ["Co", 3.0], ["Si", 0.2], ["Si", 0.2], ["Co", 3.0], ["Co", 5.1], ["Si", 0.3], ["Si", 0.3], ["Co", 6.7], ["Co", 7.2], ["Si", 0.6], ["Si", 0.5], ["Co", 6.9], ["Co", 12.8], ["Si", 1.6], ["Si", 1.5], ["Co", 7.6]]}, "structure_in_r²SCAN": {"repeat_A": [[4.3833, 0.0, 0.0], [0.0, 4.3833, 0.0]], "currents'_directions": {"[010]": [1.0, 0.0, 0.0], "[001]": [0.0, 1.0, 0.0]}, "atoms_A": [["Co", 5.891, 3.814, 7.625], ["Si", 5.06, 5.996, 7.601], ["Si", 3.696, 3.742, 8.205], ["Co", 7.215, 5.979, 8.48], ["Co", 4.971, 5.042, 9.743], ["Si", 5.86, 2.897, 9.758], ["Si", 7.222, 5.072, 10.575], ["Co", 3.736, 2.832, 10.634], ["Co", 5.893, 3.757, 11.906], ["Si", 5.028, 5.899, 11.976], ["Si", 3.653, 3.709, 12.784], ["Co", 7.17, 5.947, 12.826], ["Co", 4.98, 5.031, 14.11], ["Si", 5.85, 2.887, 14.158], ["Si", 7.218, 5.081, 14.978], ["Co", 3.703, 2.843, 15.021], ["Co", 5.894, 3.757, 16.301], ["Si", 5.026, 5.904, 16.35], ["Si", 3.657, 3.713, 17.168], ["Co", 7.172, 5.953, 17.215], ["Co", 4.978, 5.036, 18.493], ["Si", 5.849, 2.894, 18.545], ["Si", 7.214, 5.086, 19.357], ["Co", 3.702, 2.851, 19.416], ["Co", 5.899, 3.772, 20.703], ["Si", 5.032, 5.91, 20.726], ["Si", 3.652, 3.732, 21.555], ["Co", 7.158, 5.962, 21.579], ["Co", 5.021, 5.029, 22.881], ["Si", 5.81, 2.832, 23.049], ["Si", 7.385, 5.206, 23.808], ["Co", 3.665, 2.873, 23.712], ["N", 1.999, -0.454, 24.33]], "their_moments_muB": [0.84, -0.03, -0.01, 0.24, 0.44, -0.01, -0.01, 0.28, 0.06, 0.0, 0.0, -0.17, -0.02, 0.0, 0.0, 0.01, -0.01, 0.0, 0.0, 0.0, 0.09, 0.0, -0.01, 0.06, -0.29, 0.02, 0.0, 0.02, -0.64, -0.01, -0.02, 0.86, -0.01]}, "notes_on_the_results": {"doubts": ["It has moments in r²SCAN, unlike the bulk in these runs. r²SCAN tends to overestimate a metal's moments, so they may be too large or spurious.", "The methods differ by over half on the largest moment, which is part of their spread."]}, "run_times": ["r²SCAN relaxation of a bulk crystal, in VASP, 2 runs (8 atoms): 38 to 70 s each on 16 vCPUs (AMD EPYC).", "r²SCAN bands of a bulk crystal, in VASP (8 atoms): 986 s on 32 vCPUs (Intel Xeon).", "PBEsol relaxation of a bulk crystal, in VASP, 2 runs (8 atoms): 15 to 37 s each on 16 vCPUs (AMD EPYC).", "PBEsol bands of a bulk crystal, in VASP (8 atoms): 560 s on 32 vCPUs (AMD EPYC).", "RPBE relaxation of a bulk crystal, in VASP, 2 runs (8 atoms): 25 to 71 s each on 16 vCPUs (AMD EPYC).", "RPBE bands of a bulk crystal, in VASP (8 atoms): 476 s on 32 vCPUs (Intel Xeon).", "PBEsol bands with spin–orbit coupling of a bulk crystal, in VASP (8 atoms): 2,521 s on 32 vCPUs (AMD EPYC).", "PBEsol relaxation of a film, in VASP, 10 runs (32 to 33 atoms): 391 to 4,915 s each on 32 vCPUs (AMD EPYC, Intel Xeon).", "r²SCAN relaxation of a film, in VASP, 6 runs (32 to 33 atoms): 1,250 to 6,639 s each on 32 vCPUs (AMD EPYC, Intel Xeon).", "r²SCAN single point of a film, in VASP, 9 runs (32 to 33 atoms): 1,944 to 8,863 s each on 32 vCPUs (AMD EPYC, Intel Xeon).", "r²SCAN relaxation of a film, in VASP, which ended unfinished, 5 runs (32 to 33 atoms): 3,300 to 16,428 s each on 32 vCPUs (AMD EPYC, Intel Xeon).", "r²SCAN bands of a film, in VASP, 2 runs (32 to 33 atoms): 10,543 to 19,008 s each on 32 vCPUs (AMD EPYC).", "r²SCAN single point of a bulk crystal, in VASP (8 atoms): 175 s on 16 vCPUs (AMD EPYC).", "PBEsol bands of a film, in VASP, 2 runs (32 to 33 atoms): 4,867 to 14,599 s each on 32 vCPUs (AMD EPYC).", "PBEsol single point of a film, in VASP, 3 runs (32 to 33 atoms): 775 to 3,521 s each on 32 vCPUs (AMD EPYC, Intel Xeon).", "PBEsol single point of a bulk crystal, in VASP (8 atoms): 135 s on 16 vCPUs (Intel Xeon).", "RPBE bands of a film, in VASP, 2 runs (32 to 33 atoms): 4,086 to 16,290 s each on 32 vCPUs (AMD EPYC).", "RPBE single point of a film, in VASP, 3 runs (32 to 33 atoms): 1,781 to 5,614 s each on 32 vCPUs (AMD EPYC).", "RPBE single point of a bulk crystal, in VASP (8 atoms): 84 s on 16 vCPUs (AMD EPYC).", "PBEsol bands with spin–orbit coupling of a film, in VASP (32 atoms): 7,100 s on 32 vCPUs (AMD EPYC).", "PBEsol relaxation of a film, in VASP, which ended unfinished, 3 runs (33 atoms): 5,115 to 6,074 s each on 32 vCPUs (AMD EPYC).", "r²SCAN relaxation of a molecule, in VASP, 2 runs (2 atoms): 21 to 35 s each on 16 vCPUs (AMD EPYC).", "r²SCAN single point of a molecule, in VASP (2 atoms): 20 s on 16 vCPUs (AMD EPYC).", "PBEsol relaxation of a molecule, in VASP, 2 runs (2 atoms): 8 to 25 s each on 16 vCPUs (AMD EPYC, Intel Xeon).", "PBEsol single point of a molecule, in VASP (2 atoms): 11 s on 16 vCPUs (AMD EPYC).", "RPBE relaxation of a molecule, in VASP, 2 runs (2 atoms): 7 to 18 s each on 16 vCPUs (AMD EPYC, Intel Xeon).", "RPBE single point of a molecule, in VASP (2 atoms): 19 s on 16 vCPUs (AMD EPYC)."]}